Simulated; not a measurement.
{"molecule": "BH(NEtMe)", "what": "The cross section and rate for the ionisation of (ethylmethylamido)hydridoboron by electrons, with its polarisability, in the gas", "formula": "C3H9BN", "ligands": {"NEtMe": "ethylmethylamido"}, "about": "Each species is calculated as one molecule in vacuum, in its lowest form found. Molecules are chosen to fill series, and some have never been made.", "series": ["The ions of MH(NEtMe), in the gas", "The ions of B(NEtMe)X, in the gas", "The ions of BHX, in the gas"], "method": {"structure": "The lowest form found of the neutral, a doublet, from starts that the learned potential OrbMol-v2 proposed. It was relaxed in ωB97X-D3(BJ), in PySCF.", "cross_section": "The binary-encounter-Bethe (BEB) model of Kim and Rudd (Phys. Rev. A 50, 3954), a formula with no fitted constant, on the binding and kinetic energies of Hartree–Fock orbitals from PySCF 2.15.1. Those are in def2-TZVP. The level with the largest share (100%) of the orbital that ωB97X-D3(BJ)'s ion lacks is moved to ωB97M-V's vertical ionisation energy, as is any that lies above that, and the others keep Hartree–Fock's energies, which are often too deep. The rates depend strongly on those levels, so they're rougher than the peak. It's the total over all the ions that a collision gives, but leaves out excitation followed by autoionisation. Orbitals of like energies are listed together.", "on_G₀W₀'s_levels": "The same sum, on ωB97X-D3(BJ)'s orbitals in that basis, with their binding energies from PySCF's G₀W₀ (density-fitted, by analytic continuation), and with no level moved. Each estimates a band of the photoelectron spectrum, without spin–orbit coupling, though beyond about 20 eV a real band often breaks up into satellites. Levels that DFT puts deeper than 40 eV only keep DFT's energies, and are marked so. A level's make-up is Löwdin's, in the free atoms' orbitals. Each spin has levels of its own, which only roughly stand for the ion's multiplets.", "dipole_and_polarisability": "ωB97M-V without its VV10 term, in PySCF, with all electrons in x2c-TZVPPall and diffuse functions. The polarisability is the electronic part alone, from the dipole in small static fields."}, "checks_against_measurements": ["On 13 measured peak cross sections of main-group molecules (etchants, CO2 and halides of Si, Ga, Ge and Sn), BEB on Hartree–Fock's levels is off by a mean of 1.54 Å² (20.6%), and it misses the limits that were set beforehand (20% in values, 50% in their differences, and 85% of those with the right sign). Its mean signed error is -9.8%, and its largest is 3.71 Å². Its differences between related molecules are 38% off, and 10 of the 11 that are clearly not zero have the right sign. On those 13, BEB on G₀W₀'s levels is off by 22.7%, and misses the limits too. On 7 more (alcohols, oxides of nitrogen and C2H2), which are too few to judge, the two are off by 12.5% and 20.6%, or 16.1% and 19.5% with a rough value for SiMe4.", "The rates, and the cross sections away from the peak, aren't checked.", "On 240 measured photoelectron bands up to 20 eV, of 50 small closed-shell molecules with no metal (matched in order), G₀W₀ is off by a mean of 0.24 eV (1.6%) and at most 1.0 eV, which passes the limit of 3% that was set beforehand. On 58 measured first bands of closed shells, many with heavy atoms, G₀W₀ is off by a mean of 0.15 eV (1.3%) and at most 0.5 eV, which passes the limit of 3% that was set beforehand. Radicals' aren't checked.", "On 16 measured polarisabilities (of hydrides, halides, three metallocenes and OsO4), ωB97M-V is off by a mean of 0.31 Å³ (3.6%), which passes the limit of 6% that was set beforehand, as do its trends. It had no case like this one, so this counts as unchecked."], "vertical_ionisation_energy_eV": {"ωB97M-V": 7.33, "PBE0-D3(BJ)": 7.55, "r²SCAN-D4": 7.61, "B2GP-PLYP-D3(BJ)": 7.41, "CCSD(T)": 7.43}, "Hartree–Fock_orbitals_[binding_eV,kinetic_eV,electrons]": [[8.6, 24.3, 1, "moved to the ionisation energy"], [10.4, 38.2, 1], [10.7, 40.4, 1], [13.3, 30.9, 2], [13.7, 33.2, 2], [14.3, 31.0, 2], [14.7, 28.0, 1], [15.1, 27.4, 3], [16.1, 30.4, 2], [16.5, 29.9, 2], [17.5, 28.6, 2], [19.0, 32.6, 2], [22.6, 37.6, 2], [25.1, 37.9, 2], [27.6, 37.3, 2], [33.2, 47.8, 2], [206.5, 296.7, 2], [306.1, 435.9, 6], [423.5, 601.8, 2]], "BEB_cross_section_Å²": {"8 eV": 0.11, "10 eV": 0.443, "12 eV": 0.879, "15 eV": 1.76, "20 eV": 4.32, "30 eV": 8.33, "50 eV": 11.7, "70 eV": 12.4, "100 eV": 12.1, "200 eV": 9.54, "500 eV": 5.58, "1000 eV": 3.38}, "its_peak": {"eV": 74, "Å²": 12.4}, "BEB_rate_coefficient_for_Maxwellian_electrons_m³_per_s": {"kT = 2 eV": {"value": 5.4e-16, "with_the_methods'_highest_and_lowest_ionisation_energies": [4.6e-16, 5.4e-16]}, "kT = 3 eV": {"value": 3.1e-15, "with_the_methods'_highest_and_lowest_ionisation_energies": [2.9e-15, 3.1e-15]}, "kT = 5 eV": {"value": 1.7e-14, "with_the_methods'_highest_and_lowest_ionisation_energies": [1.6e-14, 1.7e-14]}, "kT = 10 eV": {"value": 8.5e-14, "with_the_methods'_highest_and_lowest_ionisation_energies": [8.3e-14, 8.5e-14]}}, "on_G₀W₀'s_levels": {"G₀W₀_levels_[binding_eV,kinetic_eV,electrons,make-up]": [[7.7, 24.7, 1, "69% B 2p"], [10.0, 40.0, 2, "57% N 2p"], [12.6, 31.8, 1, "43% H 1s, 42% C 2p"], [12.7, 31.7, 1, "46% C 2p, 43% H 1s"], [12.9, 32.9, 1, "36% H 1s, 34% C 2p"], [13.1, 34.2, 1, "37% C 2p, 33% H 1s"], [13.6, 31.4, 2, "57% C 2p, 30% H 1s"], [14.1, 28.9, 2, "45% C 2p, 38% H 1s"], [14.4, 28.0, 2, "52% C 2p, 34% H 1s"], [15.1, 30.8, 2, "50% C 2p, 28% H 1s"], [15.5, 30.9, 2, "51% C 2p, 21% H 1s"], [16.3, 29.7, 2, "50% C 2p, 21% H 1s"], [17.5, 32.8, 2, "37% C 2p, 26% N 2p"], [20.4, 38.6, 2, "28% H 1s, 27% C 2s"], [22.5, 39.0, 2, "37% C 2s, 30% H 1s"], [24.4, 38.4, 2, "53% C 2s, 26% H 1s"], [28.4, 48.5, 2, "44% N 2s, 23% C 2s"], [186.1, 296.2, 2, "99% B 1s", "DFT's"], [280.1, 435.5, 6, "99% C 1s", "DFT's"], [392.6, 601.3, 2, "100% N 1s", "DFT's"]], "BEB_cross_section_Å²": {"8 eV": 0.0395, "10 eV": 0.336, "12 eV": 0.834, "15 eV": 1.97, "20 eV": 4.94, "30 eV": 9.34, "50 eV": 12.9, "70 eV": 13.6, "100 eV": 13.1, "200 eV": 10.3, "500 eV": 5.99, "1000 eV": 3.62}, "its_peak": {"eV": 72, "Å²": 13.6}, "BEB_rate_coefficient_for_Maxwellian_electrons_m³_per_s": {"kT = 2 eV": 4.9e-16, "kT = 3 eV": 3.2e-15, "kT = 5 eV": 1.9e-14, "kT = 10 eV": 9.5e-14}, "agreement": "Its first level, at 7.72 eV, is 5% above ωB97M-V's vertical ionisation energy. Its peak is 9% above that on Hartree–Fock's levels, and its rate at kT = 3 eV is 3% above theirs."}, "in_ωB97M-V": {"dipole_moment_D": 2.42, "mean_polarisability_Å³": 10.0}, "atoms_in_ωB97X-D3(BJ)_Å": "B 0.000 0.000 0.000; H -0.501 -1.032 0.359; C 1.569 1.679 -2.647; C 0.460 1.843 -1.612; N -0.180 0.579 -1.236; C -1.020 -0.014 -2.275; H 2.036 2.653 -2.861; H 1.192 1.276 -3.599; H 2.349 0.998 -2.269; H 0.868 2.288 -0.694; H -0.317 2.531 -1.992; H -1.507 -0.917 -1.885; H -1.799 0.700 -2.592; H -0.428 -0.294 -3.162", "run_times": ["ωB97X-D3(BJ) relaxations of a neutral species, with its vibrations, and its single points in four functionals and with spin–orbit coupling, and its ions at that structure, its Hartree–Fock orbitals and its dipole in small fields, in PySCF (14 atoms): 740 s on 4 vCPUs (AMD EPYC).", "ωB97X-D3(BJ) single points of a neutral and its cation, with the neutral's Hartree–Fock orbitals and G0W0 levels, in PySCF (14 atoms): 45 s on 4 vCPUs (Intel Xeon)."]}